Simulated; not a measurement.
{"formula": "Cs2CeCl6", "space_group": "Fm-3m", "property": "refractive index and optical absorption", "method": {"name": "r²SCAN+rVV10 by independent particles, moved to HSE06's gap, without excitons, local fields, phonons or spin–orbit coupling", "program": "dft", "known_error": "In our tests on 54 crystals with direct gaps over 1.2 eV, it missed the refractive index measured below the gap by 3% on average, while Abbe numbers were about a quarter too high, and absorption near the edge was often only half the measured."}, "notes": ["r²SCAN+rVV10 misplaces the f levels of Ce, so the transitions from or to them are unreliable.", "The onsets share the error of HSE06's gap. In our three tests on gaps that end in an empty f level, HSE06 without spin–orbit coupling lay 0 to 1.1 eV above the measured optical gap.", "The remaining notes are on the crystal's structure and ground state.", "The gap of a halide in r²SCAN+rVV10 is typically 25 to 35% too narrow, by our tests."], "caution": "Some of these results are doubtful; see the notes after them.", "structure": {"cell": {"a": 10.497}, "sites": [["Cs", "8c", 0.25, 0.25, 0.25], ["Ce", "4a", 0, 0, 0], ["Cl", "24e", 0.2493, 0, 0]], "relaxed_in": "r²SCAN+rVV10", "starting_structure": "a calculated one from the Alexandria database"}, "values": {"refractive_index_at_long_wavelengths": 1.78, "electronic_permittivity": 3.17, "refractive_index_at_589_nm": 1.83, "abbe_number": 18, "onset_of_direct_absorption_at_1_per_μm_eV": 3.54, "onset_above_band_gap_eV": 0.19, "onset_of_direct_absorption_at_10_per_μm_eV": 3.6, "direct_absorption_at_589_nm_per_μm": 0, "efficiency_of_an_ideal_solar_cell_0.5_μm_thick_by_direct_absorption_percent": 1.1}, "ground_state": {"method": "r²SCAN+rVV10", "program": "dft", "energy_above_hull_meV_per_atom": 8, "magnetic_order": "none"}, "notes_on_the_results": {"notes": ["Every transition is moved up by 1.38 eV, which makes the least direct gap 3.35 eV, as in HSE06. That is also its band gap.", "The transition across r²SCAN+rVV10's least direct gap, at Γ, is forbidden or nearly so: its Kane energy 2|p|²/m is under 0.01 eV. The first transition at that point whose mean Kane energy is 1 eV or more lies 2.04 eV higher.", "Up to 10 eV, the mean ε₂, smoothed by 0.1 eV, has peaks of 1.7 at 3.9 eV, 2.0 at 5.2 eV, 1.9 at 5.6 eV and 3.4 at 7.9 eV.", "Spin–orbit coupling, which is left out, narrows the band gap by 0.09 eV, and may move the onsets by as much.", "The remaining notes are on the crystal's structure and ground state.", "The crystal lies 8 meV per atom above another structure of this formula, one from the Materials Project in space group P-3m1."]}, "run_times": {"this_property": ["HSE06 single point with band energies (9 atoms, 3×3×3 k-mesh, bands at 3 k-points): 40 s on 16 vCPUs (Intel Xeon).", "r²SCAN+rVV10 single point with independent-particle optics (9 atoms, 4×4×4 k-mesh, 99 bands, k·p interpolation between the k-points): 66 s on 4 vCPUs (Intel Xeon).", "r²SCAN+rVV10 single point with independent-particle optics (9 atoms, 4×4×4 k-mesh, 1 k-point for the optics, 30 empty bands): 54 s on 4 vCPUs (Intel Xeon).", "Together these used 19 vCPU-minutes."]}}